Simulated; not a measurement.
{"material": "amorphous SiO₂/largely crystalline HfO₂ with an oxide layer of 75% Ba and 25% Y", "family": "dipole layers between amorphous silica and largely crystalline hafnia", "design": {"dopant": "Ba", "codopant": "Y", "share": 25}, "added_cations_1e14_per_cm2": {"Ba": 5.44, "Y": 1.81}, "method": "Learned potentials made this structure. NEP89 quenched the two films, and PET-MAD relaxed them, and then, with every mass set to 25 u, melted the middle of the stack at 5000 K, held it at 3200 K for 4.5 ps, cooled it to 1400 K in 9 ps and then to 100 K, and relaxed it. r²SCAN at 500 eV (PAW, Γ point, dipole correction) then relaxed it for up to 12 steps, towards 0.12 eV/Å. Atoms tagged 0 stayed where the potentials put them, and those tagged 2 moved as one body. The undoped stacks' and crystalline oxides' values were calculated beforehand in the DFT code, with the same PAW files. A threshold shift is the vacuum step of a blank, which is the same stack with a layer of HfO₂, less this stack's.", "check_against_measurements": "This method missed its check: for six elements, differences between mean shifts were 0.32 V off, where 0.25 was allowed and predicting no change gives 0.44. That supports a large change's direction, and not its size. The other quantities are unchecked. No measured shift was compared for Ba. Measured with Y alone, in other stacks: −0.14 V for 0.1 nm of its oxide, and −0.22 V for 0.7 nm (Zheng et al., IEEE Transactions on Electron Devices, 2022).", "limits": "There is no silicon channel, gate metal or fixed charge, and the layer was put at the interface by hand. The potentials have no explicit long-range electrostatics. PET-MAD's energies favour large dipoles more than r²SCAN's do, so it probably exaggerates differences between layers. The slab's free faces can set its gap. The melt's height is fixed by an assumed volume for each oxide, which the added thickness mostly repeats.", "note": "This is one small glass. Its step scatters from glass to glass by 0.6 to 1.2 V, depending on the layer, so only the mean of many is a prediction. A state's shares are as the DFT code divides it among the atoms, and another division would give other shares.", "zero_of_the_shifts": "The blank only adds HfO₂ to HfO₂, which should shift nothing, yet its vacuum step lies 0.26 ± 0.05 V from that of the stack with no layer, for an unknown cause. So the zero of these shifts is unsure by about that much, and those from the blank were mostly more negative than the measured ones.", "threshold_shift_of_all_cells_V": {"mean": -1.22, "standard_error": 0.086, "cells": 128, "mean_from_the_stack_with_no_layer": -0.955}, "r2SCAN": {"vacuum_step_hafnia_less_silica_eV": -0.04, "slab_gap_eV": 3.768, "highest_filled_state_shares": {"O": 0.92, "Si": 0.0, "Hf": 0.03, "Y": 0.0, "Ba": 0.04}, "lowest_empty_state_shares": {"O": 0.6, "Si": 0.15, "Hf": 0.0, "Y": 0.1, "Ba": 0.15}, "threshold_shift_V": -1.578, "largest_force_left_eV_per_angstrom": 0.092, "dopants": {"Ba": {"effective_coordination_number": 5.35, "oxygen_bond_angstrom": 2.641, "share_of_its_oxygens_on_Si": 0.56, "share_of_its_oxygens_on_Hf": 0.52}, "Y": {"effective_coordination_number": 5.08, "oxygen_bond_angstrom": 2.267, "share_of_its_oxygens_on_Si": 1.0, "share_of_its_oxygens_on_Hf": 0.0}}, "Si_O_Si_bridges": 41, "oxygens_on_one_Si": 14, "O_O_bonds": 0}, "structure_from_the_learned_potentials": {"cell_angstrom": [10.5, 10.5, 30.0], "elements": "O O O O O O Si Si O Si Si O Si Si O O O Si O O O O O Si O Si O O O O O O Si O O Si Si Si O Si O O O O Si O O O Si O O Si Si Si O Si O O O Si O Si O O O Si O O O Si O O O Hf O Hf O O Hf O O O O O Hf Hf O O O O O O Hf O Hf O O O O Hf O O O O O O Hf Hf Hf Hf O O Hf O O O Hf Hf O O O Hf O O O Hf Hf Hf O Hf O O O Hf Hf O O Hf O O O O O Hf O O O O Y O O Ba O O O Ba Y Ba Ba Ba Ba", "tags": "01001011010111000000111110000110010111011001010100001110001000111111111121122112221212221211211211112221111212112222212221212222212112111211211111111111111111111", "positions_angstrom": [[6.141, 8.973, 7.552], [10.397, 5.513, 11.399], [9.391, 1.949, 9.311], [10.166, 5.298, 6.505], [0.814, 7.67, 10.136], [6.963, 2.756, 8.664], [8.381, 3.211, 9.454], [10.169, 10.254, 15.476], [1.742, 6.793, 5.733], [4.229, 8.805, 10.788], [8.683, 5.002, 7.112], [8.745, 0.218, 11.395], [9.216, 4.568, 12.131], [5.001, 8.474, 16.462], [5.403, 3.307, 6.706], [3.148, 7.397, 7.91], [1.824, 9.548, 8.234], [3.17, 6.574, 6.506], [3.683, 3.306, 8.684], [4.172, 9.455, 9.301], [5.185, 9.921, 11.559], [8.477, 1.708, 13.627], [8.758, 7.561, 10.997], [3.877, 3.186, 10.287], [4.584, 7.222, 10.494], [0.199, 6.823, 6.256], [8.494, 9.266, 6.828], [4.538, 7.1, 5.777], [6.724, 8.22, 5.256], [4.84, 1.978, 10.743], [9.988, 3.741, 13.3], [7.877, 6.436, 6.89], [0.592, 8.653, 8.822], [2.475, 3.024, 11.094], [10.077, 9.801, 9.305], [9.011, 0.386, 9.85], [10.274, 7.168, 11.271], [4.872, 0.977, 12.025], [7.638, 0.006, 9.066], [7.555, 6.906, 11.923], [6.359, 8.863, 17.316], [3.407, 5.007, 6.757], [8.854, 4.558, 8.685], [0.239, 7.695, 12.732], [5.357, 8.448, 6.194], [8.218, 5.666, 12.815], [4.016, 9.436, 6.536], [2.667, 3.417, 13.69], [8.147, 7.855, 6.046], [7.968, 3.675, 6.426], [6.979, 1.038, 6.718], [7.304, 10.127, 7.539], [2.267, 2.336, 12.599], [5.335, 5.845, 10.122], [3.288, 0.991, 12.624], [4.506, 4.257, 7.673], [0.11, 7.644, 7.658], [5.345, 5.358, 8.586], [6.893, 8.026, 12.792], [3.329, 9.028, 7.985], [9.567, 7.525, 5.278], [6.842, 2.643, 7.054], [8.424, 3.653, 11.038], [8.766, 9.768, 14.914], [3.027, 8.618, 11.821], [9.992, 2.094, 13.58], [4.475, 4.63, 10.852], [0.018, 1.382, 15.043], [6.761, 6.025, 10.785], [0.677, 7.809, 14.302], [0.899, 9.458, 14.625], [0.782, 1.668, 12.642], [10.3, 3.63, 24.742], [3.167, 9.474, 19.284], [10.262, 7.969, 20.778], [10.298, 10.32, 23.217], [5.049, 9.202, 22.929], [6.823, 5.388, 21.048], [5.045, 6.621, 20.685], [5.048, 6.48, 22.73], [5.049, 3.95, 22.92], [6.797, 3.631, 24.739], [3.357, 2.607, 20.878], [8.548, 9.205, 22.924], [5.063, 1.486, 20.609], [6.799, 5.069, 23.21], [10.301, 6.436, 24.682], [10.296, 1.187, 24.694], [6.753, 2.635, 20.848], [1.548, 9.2, 22.925], [10.269, 5.439, 21.063], [3.299, 5.362, 21.083], [1.548, 7.728, 24.314], [3.247, 0.073, 21.09], [3.363, 4.103, 19.335], [8.55, 3.955, 22.928], [6.852, 0.08, 21.051], [1.427, 8.255, 18.969], [8.65, 8.273, 18.893], [6.913, 9.503, 19.196], [5.056, 1.229, 22.733], [8.549, 6.483, 22.727], [3.296, 8.876, 24.744], [5.028, 10.47, 19.165], [3.434, 7.866, 20.483], [8.464, 0.335, 18.985], [6.746, 4.132, 19.241], [1.549, 2.481, 24.318], [8.577, 6.805, 20.552], [5.048, 7.729, 24.316], [3.219, 4.211, 17.296], [8.479, 2.987, 19.121], [10.301, 5.067, 23.21], [3.299, 6.434, 24.686], [1.553, 6.477, 22.728], [10.297, 8.878, 24.741], [3.299, 10.314, 23.216], [10.291, 9.499, 19.211], [6.798, 6.437, 24.685], [6.799, 8.878, 24.742], [8.55, 1.235, 22.733], [1.565, 1.577, 20.662], [1.551, 3.948, 22.924], [1.501, 5.505, 19.14], [3.3, 3.628, 24.741], [3.3, 5.066, 23.211], [8.548, 7.733, 24.312], [5.05, 2.483, 24.315], [3.301, 1.186, 24.685], [8.513, 1.585, 20.638], [1.545, 1.228, 22.736], [6.621, 7.886, 20.382], [5.081, 6.915, 16.021], [6.799, 10.32, 23.218], [10.289, 4.101, 19.234], [10.294, 0.108, 20.963], [5.035, 5.49, 19.081], [8.549, 2.482, 24.319], [1.639, 0.323, 19.028], [10.286, 2.651, 20.808], [6.803, 1.188, 24.693], [10.335, 3.7, 17.29], [5.052, 2.879, 19.029], [1.465, 6.82, 20.61], [10.395, 10.164, 17.056], [5.87, 1.255, 13.194], [1.616, 2.983, 19.171], [2.263, 7.391, 14.301], [7.537, 10.253, 13.102], [6.893, 4.214, 17.207], [4.719, 9.431, 15.164], [1.815, 2.137, 16.83], [3.709, 8.708, 17.468], [10.349, 7.073, 15.409], [8.592, 5.545, 19.026], [5.007, 4.441, 15.652], [3.131, 9.419, 13.821], [2.119, 6.581, 16.935], [8.071, 6.78, 16.659], [2.507, 5.764, 12.295], [8.368, 2.184, 16.715]]}, "structure_after_r2SCAN": {"cell_angstrom": [10.5, 10.5, 30.0], "elements": "O O O O O O Si Si O Si Si O Si Si O O O Si O O O O O Si O Si O O O O O O Si O O Si Si Si O Si O O O O Si O O O Si O O Si Si Si O Si O O O Si O Si O O O Si O O O Si O O O Hf O Hf O O Hf O O O O O Hf Hf O O O O O O Hf O Hf O O O O Hf O O O O O O Hf Hf Hf Hf O O Hf O O O Hf Hf O O O Hf O O O Hf Hf Hf O Hf O O O Hf Hf O O Hf O O O O O Hf O O O O Y O O Ba O O O Ba Y Ba Ba Ba Ba", "tags": "01001011010111000000111110000110010111011001010100001110001000111111111121122112221212221211211211112221111212112222212221212222212112111211211111111111111111111", "positions_angstrom": [[6.141, 8.973, 7.552], [10.44, 5.462, 11.318], [9.391, 1.949, 9.311], [10.166, 5.298, 6.505], [0.854, 7.656, 10.1], [6.963, 2.756, 8.664], [8.382, 3.203, 9.449], [10.466, 10.284, 15.318], [1.742, 6.793, 5.733], [4.266, 8.77, 10.763], [8.683, 5.002, 7.112], [8.707, 0.199, 11.411], [9.274, 4.53, 12.08], [5.416, 8.907, 16.227], [5.403, 3.307, 6.706], [3.148, 7.397, 7.91], [1.824, 9.548, 8.234], [3.17, 6.574, 6.506], [3.683, 3.306, 8.684], [4.172, 9.455, 9.301], [5.227, 9.872, 11.567], [8.554, 1.688, 13.669], [8.831, 7.526, 11.014], [3.909, 3.152, 10.266], [4.659, 7.21, 10.457], [0.199, 6.823, 6.256], [8.494, 9.266, 6.828], [4.538, 7.1, 5.777], [6.724, 8.22, 5.256], [4.856, 1.903, 10.597], [10.092, 3.678, 13.192], [7.877, 6.436, 6.89], [0.592, 8.653, 8.822], [2.515, 2.967, 11.066], [10.077, 9.801, 9.305], [9.005, 0.38, 9.876], [10.353, 7.125, 11.249], [4.951, 0.97, 11.92], [7.638, 0.006, 9.066], [7.621, 6.864, 11.919], [6.735, 9.255, 17.125], [3.407, 5.007, 6.757], [8.854, 4.558, 8.685], [0.404, 7.588, 12.696], [5.357, 8.448, 6.194], [8.304, 5.625, 12.803], [4.016, 9.436, 6.536], [2.562, 3.242, 13.672], [8.147, 7.855, 6.046], [7.968, 3.675, 6.426], [6.979, 1.038, 6.718], [7.304, 10.127, 7.539], [2.265, 2.19, 12.518], [5.376, 5.814, 10.136], [3.372, 0.936, 12.552], [4.506, 4.257, 7.673], [0.11, 7.644, 7.658], [5.345, 5.358, 8.586], [6.923, 7.957, 12.791], [3.329, 9.028, 7.985], [9.567, 7.525, 5.278], [6.842, 2.643, 7.054], [8.421, 3.631, 11.027], [9.096, 9.688, 14.755], [3.055, 8.603, 11.773], [10.073, 2.026, 13.462], [4.514, 4.588, 10.857], [0.229, 1.41, 14.893], [6.808, 5.972, 10.795], [0.974, 7.868, 14.2], [1.221, 9.512, 14.456], [0.771, 1.549, 12.427], [10.67, 4.061, 24.51], [3.544, 9.913, 18.997], [10.657, 8.355, 20.56], [10.668, 10.751, 22.984], [5.419, 9.633, 22.697], [7.203, 5.785, 20.818], [5.424, 7.011, 20.451], [5.418, 6.911, 22.498], [5.419, 4.381, 22.688], [7.167, 4.062, 24.507], [3.731, 3.01, 20.642], [8.918, 9.636, 22.692], [5.436, 1.883, 20.375], [7.169, 5.5, 22.978], [10.671, 6.867, 24.45], [10.666, 1.618, 24.461], [7.118, 3.035, 20.635], [1.918, 9.631, 22.693], [10.651, 5.84, 20.827], [3.661, 5.78, 20.84], [1.918, 8.159, 24.082], [3.605, 0.472, 20.82], [3.732, 4.471, 19.106], [8.92, 4.386, 22.696], [7.23, 0.487, 20.821], [1.839, 8.632, 18.767], [9.005, 8.637, 18.721], [7.298, 9.888, 19.009], [5.426, 1.66, 22.5], [8.919, 6.913, 22.495], [3.666, 9.307, 24.512], [5.422, 10.867, 18.93], [3.878, 8.269, 20.125], [8.855, 0.712, 18.758], [7.128, 4.515, 19.061], [1.919, 2.912, 24.086], [8.957, 7.191, 20.338], [5.418, 8.16, 24.084], [3.586, 4.577, 17.057], [8.844, 3.367, 18.922], [10.671, 5.498, 22.978], [3.669, 6.864, 24.454], [1.923, 6.908, 22.496], [10.667, 9.308, 24.509], [3.669, 10.745, 22.984], [10.671, 9.841, 19.02], [7.168, 6.868, 24.453], [7.169, 9.309, 24.51], [8.92, 1.666, 22.501], [1.934, 1.959, 20.415], [1.921, 4.379, 22.692], [1.871, 5.87, 18.917], [3.67, 4.059, 24.509], [3.67, 5.497, 22.979], [8.918, 8.163, 24.08], [5.42, 2.914, 24.083], [3.671, 1.616, 24.453], [8.896, 1.969, 20.417], [1.915, 1.659, 22.503], [6.988, 8.278, 20.177], [5.333, 7.318, 15.928], [7.169, 10.751, 22.985], [10.665, 4.469, 19.011], [10.669, 0.516, 20.745], [5.414, 5.865, 18.846], [8.919, 2.913, 24.087], [1.977, 0.706, 18.763], [10.668, 3.052, 20.578], [7.173, 1.619, 24.461], [10.662, 4.006, 17.075], [5.435, 3.253, 18.789], [1.863, 7.2, 20.38], [10.717, 10.213, 16.883], [5.99, 1.375, 12.996], [1.994, 3.352, 18.92], [2.556, 7.408, 14.154], [7.524, 10.244, 13.218], [7.295, 4.595, 17.011], [5.409, 9.702, 14.779], [2.111, 2.568, 16.502], [4.03, 9.354, 17.027], [10.736, 7.157, 15.38], [8.971, 5.916, 18.817], [5.451, 4.847, 15.532], [3.54, 9.36, 13.744], [2.597, 6.994, 16.811], [8.443, 7.144, 16.517], [2.477, 5.549, 12.379], [8.691, 2.495, 16.56]]}, "run_times": ["melt and quench of 2 cells with the learned potential PET-MAD, 64 runs (161 atoms): 1,936 to 6,638 s each on 4 vCPUs (AMD EPYC, Intel Xeon).", "r²SCAN relaxation, 128 runs (161 atoms): 107 to 960 s each on 16 vCPUs (AMD EPYC, Intel Xeon).", "HSE06 single point, 4 runs (161 atoms): 423 to 945 s each on 16 vCPUs (AMD EPYC, Intel Xeon)."]}